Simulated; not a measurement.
{"formula": "Sr2OTe", "space_group": "Cmcm", "property": "effective masses", "method": {"name": "r²SCAN+rVV10 without spin–orbit coupling or phonons, as the bare bands' conductivity masses, averaged over each edge's carriers at 300 K", "program": "The DFT code and BoltzTraP2 26.3.1", "known_error": "In our tests against HSE06 with spin–orbit coupling, r²SCAN's mean masses were 8% off for the electrons of 12 semiconductors and 13% off for the holes of nine, which were mostly too light."}, "notes": ["A carrier's mass is the harmonic mean over directions.", "The distance to the next band is the least at one k-point, among the states within 0.1 eV of the edge.", "Spin–orbit coupling on its heavy atoms can change the masses markedly.", "The remaining notes are on the crystal's structure and ground state.", "The gap in r²SCAN+rVV10 is typically 20 to 30% too narrow, by our tests."], "caution": "The crystal's structure or ground state is in some doubt; see the notes after the results.", "structure": {"cell": {"a": 4.262, "b": 14.696, "c": 7.168}, "sites": [["Sr", "4a", 0, 0, 0], ["Sr", "4c", 0, 0.313, 0.25], ["O", "4c", 0, 0.892, 0.25], ["Te", "4c", 0, 0.63, 0.25]], "relaxed_in": "r²SCAN+rVV10", "starting_structure": "a calculated one from the Open Quantum Materials Database"}, "values": {"electron_mass_mₑ": 0.4, "electron_masses_by_direction_mₑ": {"along c": 0.25, "along b": 0.49, "along a": 0.66}, "electron_density_of_states_mass_mₑ": 0.41, "effective_density_of_conduction_states_at_300_K_per_cm3": 6.6e+18, "conduction_bottom_at": "Γ", "distance_to_the_next_conduction_band_eV": 0.27, "hole_mass_mₑ": 0.46, "hole_masses_by_direction_mₑ": {"along a": 0.19, "along c": 1.6, "along b": 2.0}, "hole_density_of_states_mass_mₑ": 0.78, "effective_density_of_valence_states_at_300_K_per_cm3": 1.7e+19, "valence_top_at": "Γ", "distance_to_the_next_valence_band_eV": 0.43}, "ground_state": {"method": "r²SCAN+rVV10", "program": "dft", "energy_above_hull_meV_per_atom": 97, "magnetic_order": "none"}, "notes_on_the_results": {"notes": ["The remaining notes are on the crystal's structure and ground state.", "Another structure of this formula, one built by analogy with a form of Ba₂OTe, in space group P4/nmm, lies 96 meV per atom below the crystal."]}, "run_times": {"this_property": ["r²SCAN+rVV10 single point with band energies (8 atoms, 48 k-points, bands at 56 k-points): 17 s on 4 vCPUs (AMD EPYC).", "r²SCAN+rVV10 single point with band energies, 5 runs (8 atoms, 48 k-points): from 7 s (bands at 101 k-points) to 10 s (bands at 252 k-points) on 16 vCPUs (AMD EPYC), summing to 44 s.", "BoltzTraP2, band interpolation and Boltzmann transport (8 atoms, 4 bands, 634 irreducible k-points): 15 s on 4 vCPUs (AMD EPYC).", "Together these used 14 vCPU-minutes."]}}